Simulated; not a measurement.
{"formula": "Zr3PtC", "space_group": "Cmcm", "property": "orbital make-up of the electronic states", "method": {"name": "r²SCAN, with Löwdin's projections of the states", "program": "our DFT code", "known_error": "In our tests on 61 crystals, our DFT code and VASP agreed within 0.05 eV on a centre and 1 point on a share nine times in ten, but another choice of orbitals often changes a share by 10 to 60% of itself, and typically moves a centre by 0.1 eV, or by 0.3 for an early metal's d and 0.7 for a metal's p."}, "notes": ["Our DFT code projects the states on free atoms' orbitals, made orthogonal by Löwdin's method, and our own script averages over energy, so counts and shares are approximate.", "A shell's centre is the mean energy of the middle 80% of its filled states, over all its element's atoms, and its marks are the means around their 10% and 90% points. Its count includes its share of the bonds, so a formally empty shell has one too.", "Energies are from the Fermi level, and states are counted down to −12 eV, or −17 for Zr 4d and C 2p. A shell may have gaps between its marks, so its centre is a mean and needn't be a level. Weight in a distant band can pull a mark far out, and the centre too.", "Densities of states are of both spins, and are converged to about 5%, except beside narrow peaks and in dips. Those at the Fermi level are averaged over about 0.1 eV, so beside a steep edge they take in its tail.", "The rest of the states lies in shells that aren't named, such as most elements' outer s, or in no orbital, as between the atoms. Most metals' empty p shells aren't projected on, so their neighbours' counts and shares take in part of that weight.", "These states are calculated without spin–orbit coupling, which would split Pt 5d."], "structure": {"cell": {"a": 3.37, "b": 11.694, "c": 8.983}, "sites": [["Zr", "4c", 0, 0.0588, 0.25], ["Zr", "8f", 0, 0.3721, 0.0594], ["Pt", "4c", 0, 0.7481, 0.25], ["C", "4a", 0, 0, 0]], "relaxed_in": "r²SCAN", "starting_structure": "a calculated one from the Alexandria database"}, "values": {"filled_shells": {"Zr 4d": {"electrons_per_atom": 2.9, "centre_eV": -2.25, "lower_mark_eV": -5.6, "upper_mark_eV": -0.3}, "Pt 5d": {"electrons_per_atom": 8.8, "centre_eV": -3.89, "lower_mark_eV": -4.6, "upper_mark_eV": -2.6}, "C 2p": {"electrons_per_atom": 3.3, "centre_eV": -2.94, "lower_mark_eV": -4.5, "upper_mark_eV": -1.6}}, "states_at_the_fermi_level_per_eV_per_atom": 0.52, "mean_states_per_eV_per_atom_in_ranges_from_the_fermi_level": {"−1.5 to 0 eV": 0.75, "−0.3 to 0 eV": 0.76, "0 to 0.3 eV": 0.44, "0 to 1.5 eV": 0.61}, "shares_at_the_fermi_level_percent": {"Zr 4d": 72, "Pt 5d": 8, "C 2p": 3, "the rest": 16}, "states_at_the_fermi_level_per_eV_per_atom_of_its_element": {"Zr 4d": 0.62, "Pt 5d": 0.21, "C 2p": 0.084}}, "ground_state": {"method": "r²SCAN", "program": "our DFT code", "energy_above_hull_meV_per_atom": 0, "magnetic_order": "none"}, "notes_on_the_results": {"notes": ["Within 1.5 eV of the Fermi level the density of states, per eV and atom and averaged over about 0.1 eV, is highest (0.99) at −0.75 eV. It stays above half of that from −1.43 to +0.03 eV. Within 1.5 eV of the Fermi level it is lowest (0.36) at the lower end of that range."]}, "run_times": {"this_property": ["Our DFT code, r²SCAN single point with density of states (10 atoms, 484 k-points, 3,200-point k-mesh for the density of states): 50 s on 16 vCPUs (AMD EPYC)."]}}